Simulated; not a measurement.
{"formula": "WMnCo2", "space_group": "P4/mmm", "property": "optical response and colour of a metal", "method": {"name": "r²SCAN", "program": "dft", "known_error": "In our tests on 21 metals, its reflectance near 633 nm missed the measured one by 4 percentage points in the median, but by 19 to 28 in copper, TiN and AuAl₂, and in an earlier test by 38 in VN."}, "notes": ["The spectrum is that of independent particles, without local fields or spin–orbit coupling. The free electrons' damping isn't calculated, but taken as 0.1 eV. The transitions between bands are smeared by 0.1 eV, and their lifetimes, which would smooth peaks and dips, are left out.", "A reflectance is a flat surface's at normal incidence, and the colour is that of its mirror reflection in daylight. They and ε are means over polarisations. The film is free-standing and has that mean ε, and the sunlight is AM1.5G. The sphere is far smaller than the wavelength, and a value for a range is a mean over photon energy.", "These are the figures of the magnetic order that is given, and can change much with that order. The plasma energy and colour can be far off if the moments are false.", "The lowest plasmon is taken as the first energy at which ε₁ rises through zero with an ε₂ under 2, or under 5 if that zero is sharp. The strongest peak of energy loss can lie far higher. Over 8 eV ε₁ often grazes zero, so the plasmon can be many eV wide, and another zero could have counted. Its energy hasn't been tested against measurement.", "The remaining notes are on the crystal's structure and ground state.", "r²SCAN puts the magnetic metals Cr, Fe and Co too low in energy beside many of their compounds, so one that has been made can seem unstable, most of all where that element is among its competing phases.", "r²SCAN can give a metal moments that are too large, or that the real one lacks, and can choose the wrong order."], "caution": "The crystal's structure or ground state is in some doubt; see the notes after the results.", "values": {"unscreened_plasma_energy_of_free_electrons_eV": 4.3, "least_unscreened_plasma_energy_over_polarisations_eV": 3.96, "polarisation_of_plasmon_and_onset": "along c", "lowest_plasmon_eV": 16.49, "interband_onset_eV": null, "reflectance_percent": {"450 nm": 57, "550 nm": 54, "633 nm": 50, "650 nm": 50}, "permittivity_at_633_nm": {"ε1": 15, "ε2": 22}, "interband_ε2": {"0.5 eV": 33, "0.75 eV": 20, "1 eV": 22, "1.25 eV": 19, "1.5 eV": 20, "2 eV": 22, "3 eV": 24, "5 eV": 11}, "colour_CIELAB": {"L*": 78, "a*": -2, "b*": -3, "C*": 4}, "sunlight_absorbed_by_an_opaque_piece_percent": 46, "daylight_through_a_10_nm_film_percent": 16, "width_of_hyperbolic_range_eV": 0.0, "absorption_of_a_small_sphere_in_water_um2_per_um3": {"400 to 700 nm": 8.2, "700 to 1350 nm": 4.7}, "mean_interband_ε2_from_800_to_2500_nm": 21}, "structure": {"cell": {"a": 4.22, "c": 2.878}, "sites": [["W", "1a", 0, 0, 0], ["Mn", "1c", 0.5, 0.5, 0], ["Co", "2e", 0, 0.5, 0.5]], "relaxed_in": "r²SCAN", "starting_structure": "a calculated one from the Alexandria database"}, "ground_state": {"method": "r²SCAN", "program": "dft", "energy_above_hull_meV_per_atom": 117, "magnetic_order": "ferromagnetic"}, "notes_on_the_results": {"notes": ["The free electrons' plasma energy is 4.30 eV (4.0 across c and 4.9 along c). The plasmon is given for light polarised along c, where the crystal conducts best. That polarisation's ε₁ first rises through zero at 1.00 eV, but with an ε₂ of 22 that is too damped to count as a plasmon. The lowest zero that is sharp, or has little loss, is the plasmon at 16.49 eV.", "Up to 8 eV, the mean ε₂ of the transitions between bands has a local peak of 29 at 2.4 eV. For light polarised along c, the ε₂ of the transitions between bands is already over 1 at 0.3 eV, the lowest energy that is looked at, so no onset is given. A clear window, in which it stays under 1 just above the plasmon, is looked for only where the plasmon lies under 5 eV.", "At 633 nm, depending on the polarisation, it reflects 49% across c and 53% along c, a contrast of 4 points.", "The absorption of a small sphere of it in water has no strong, clear peak between 0.5 and 5 eV, but rises to 43 μm² per μm³ by 5 eV. The sphere's plasmon needs ε₁ near −3.5 and a small ε₂.", "From 0.80 eV to 1.00 eV, ε₁ is negative for one polarisation and positive for another, and that is the widest of several such stretches. But to count as hyperbolic it has to be larger in size than ε₂ in both, and no such range is 0.05 eV wide. Within that stretch it comes nearest at 0.91 eV, where ε is 4.3 + 26i across c and −4.2 + 24i along c.", "The remaining notes are on the crystal's structure and ground state.", "The crystal's relaxation moved far from the starting structure."]}, "run_times": {"this_property": ["r²SCAN single point with independent-particle optics (4 atoms, 3,872 k-points, 1,936-point k-mesh for the optics, 73 bands, k·p interpolation between the k-points, spin-polarised): 1.8 min on 4 vCPUs (Intel Xeon)."]}}